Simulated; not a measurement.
{"formula": "Sr2ZnP2", "space_group": "Ibam", "property": "point defect", "of": {"defect": "Li on Zn's site"}, "method": {"name": "HSE06 supercell at one k-point, with the atoms held where r²SCAN+rVV10 left them after a search in PBEsol, and corrected for its size", "program": "VASP 6.6.1, with our DFT code for the band gap and the permittivities, and pydefect 0.10.1 for the correction"}, "notes": ["Charges from +1 to −1 were calculated, in a supercell of 50 atoms whose images lie 11.6 Å apart. There, at one mean-value k-point, away from Γ, VASP relaxed seven defect structures with PBEsol, and then, with r²SCAN+rVV10, the best at each charge that the defect held. A relaxation stops, often at its first step in the second functional, once it is predicted to gain under 4 meV more in the first or 8 meV in the second, and that gain is counted. One that runs out of steps may have up to 50 meV left. The size correction (after Kumagai and Oba) uses a static permittivity of 14 to 21 by axis.", "Only the nearest neighbours are listed, so longer bonds may be left out.", "A shallow level's depth isn't the hybrid's own, since the model takes its mass and permittivity from the study in r²SCAN."], "caution": "Some of these results are doubtful; see the notes after them.", "structure": {"cell": {"a": 6.443, "b": 12.456, "c": 6.173}, "sites": [["Sr", "8j", 0.1912, 0.3594, 0], ["Zn", "4a", 0, 0, 0.25], ["P", "8j", 0.2089, 0.1109, 0]], "relaxed_in": "r²SCAN+rVV10", "starting_structure": "a calculated one from the Open Quantum Materials Database"}, "values": {"host_band_gap_eV": 1.4, "stable_charges": [0, -1], "transition_levels": [{"charges": "0/-1", "above_valence_band_eV": 0.02, "below_conduction_band_eV": 1.38, "kind": "shallow acceptor"}]}, "ground_state": {"method": "r²SCAN+rVV10", "program": "our DFT code", "energy_above_hull_meV_per_atom": 0, "magnetic_order": "none"}, "notes_on_the_results": {"notes": ["VASP then ran HSE06 on two of the defect's structures and on the perfect cell, with the atoms held. Those are the states that were stable in r²SCAN or might become so, and the hybrid hasn't tested any other charge. The valence-band top is the perfect cell's highest level, moved by r²SCAN's step from its k-point to the true top, and the gap of 1.4 eV is HSE06's by our DFT code.", "As the Fermi level rises through the gap, the defect's charge goes from 0 to −1. (0/−1) is shallow: no deeper state of its hole was found, and a hydrogen-like model with a calculated band mass of 0.54 free-electron masses binds it by roughly 0.024 eV. No positive state was found to be stable in the gap.", "Counting from the valence-band top, the study from r²SCAN+rVV10's energies, in the same gap, has (0/−1) shallow, about 0.024 eV from the valence-band top by a hydrogen-like model.", "At a charge of −1, it has 4 P at 2.56 Å, 4 Sr at 3.00 Å and 2 Zn at 3.04 Å, where Zn had 4 P at 2.47 Å, 4 Sr at 3.07 Å and 2 Zn at 3.09 Å.", "In HSE06 some of the charge is in a band at a charge of 0, so that state is left out.", "These further numbers aren't settled. A state at a charge of 0 isn't counted, since some of the charge is in a band. If it is counted, then by HSE06's own states, at 0 and −1, (0/−1) lies 0.02 eV above the valence-band top. The energy of so spread a hole depends on the cell. At its one k-point, the perfect crystal's highest filled level lies 0.21 eV below the valence-band top, and the hole gains up to 0.11 eV by exchange with itself.", "The remaining notes are on the crystal's structure and ground state.", "At its size, the gap in r²SCAN+rVV10 is typically 20 to 40% too narrow, by our tests, and can be under half the real one."], "on_the_method": {"known_error": "Only two deep acceptors' levels were checked, which were 0.06 and 0.13 eV deeper than measured."}}, "run_times": {"this_property": ["Our DFT code, r²SCAN single point, 2 runs (10 atoms): 10 s (36 k-points) and 14 s (147 k-points) on 4 vCPUs (AMD EPYC).", "Our DFT code, r²SCAN single point with band energies, 2 runs (10 atoms, 36 k-points): 8 s (bands at 8 k-points) and 21 s (bands at 63 k-points) on 4 vCPUs (AMD EPYC).", "Our DFT code, HSE06 single point with band energies (10 atoms, 75 k-points, bands at 1 k-point): 2.1 min on 16 vCPUs (Intel Xeon).", "Our DFT code, r²SCAN single point with band energies (10 atoms, 75 k-points, bands at 4 k-points): 10 s on 4 vCPUs (Intel Xeon).", "Our DFT code, r²SCAN DFPT Γ-point phonons, permittivity and Born charges with their ground state (10 atoms, 96 k-points, further k-points of its own for the field's response): 40 s on 16 vCPUs (Intel Xeon).", "pydefect, finite-size charge corrections, 7 runs: 1 to 2 s each on 4 vCPUs (AMD EPYC), summing to 8 s.", "Its runs, timed or not, include those on the perfect crystal, and the semilocal search for the defect's structures."]}}